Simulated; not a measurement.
{"step": "CHC(O)CHC* → CCHCO* + CH*", "face": "Mo(110)", "about": "Part of a network of reactions for the thermal atomic layer deposition of Mo on itself. The slab was cut from the crystal at rev-vdW-DF2's lattice (a = 3.149 Å), and is 6.7 Å thick, with its lowest 50% of atoms held. In rev-vdW-DF2's tests of this slab with Cl, CO and an adatom, a finer k-mesh than the energies' moved an energy of adsorption by up to 0.03 eV (1.5%), a wider cell (where the site was the same) by 0.02 eV (0.8%), and more held layers by 0.02 eV (0.9%), where the percentages are of those energies' mean size. ", "method": "Plane-wave PAW DFT in our DFT code. rev-vdW-DF2 made the structures and vibrations, from starts that learned potentials proposed, and r²SCAN+rVV10, optB88-vdW and RPBE are single points on those structures. optB88-vdW is close kin to rev-vdW-DF2, so their agreement shows little, and RPBE has no dispersion, so it binds large fragments too weakly. A star marks what is adsorbed. Each fragment is alone in its cell on a clean face, where a film that grows is crowded and rough. Energies are electronic, with no zero-point energy unless they say so. The slab is Mo64, with its lowest 32 atoms held, in a cell of 1.12 nm² by 22.5 Å, with a dipole correction. Its k-mesh is 2×2 shifted for structures and 3×3 for energies, which are extrapolated from a Gaussian smearing of 0.2 eV. Each energy had a search for lower electronic states. rev-vdW-DF2's also tested for a magnet, and the other methods have spin only where it found one. Wavenumbers are with the slab held still, so by the reduced mass the stretch of a bond to one of its atoms is too low, by up to about half where that atom is much the lighter. Reactants and products are each at their lowest found, and apart, from runs that aren't among those timed here. Atoms count as bonded within 1.22 times the sum of their covalent radii plus 0.1 Å, and hollows of different stacking aren't told apart.", "search": "The learned potential PET-MAD began 18 scans and 40 guesses with the bonds half made, and refined the lowest, which it also tried at 24 other places. Another learned potential climbed from 32 copies of the lowest tops. DFT tried 2 of the lowest paths, and a lower one may exist. Moves between sites and conformers are taken to be faster than the step. One calculator jumped between all these structures, which is the likely cause of any warning on its trajectory's energy.", "known_errors": ["Against 15 barriers of small molecules on Ru, Rh, Ir and NiAl, derived from measurements (three are those of functionals that match molecular beams, one of them RPBE), the mean absolute error was 0.41 eV (46% of the mean size) in rev-vdW-DF2, 0.50 (55%) in r²SCAN+rVV10, 0.35 (39%) in optB88-vdW and 0.16 (18%) in RPBE. On average rev-vdW-DF2 put the 7 from the gas 0.56 eV (77%) too low, the 5 splittings on the surface 0.29 eV (31%) too low and the 3 recombinations 0.28 eV (22%) too high. In rev-vdW-DF2, 29 differences between them of over 0.2 eV (0.87 on average) were 58% off, and 86% had the right sign. So rev-vdW-DF2 missed our pass mark (0.2 eV and 25%, with differences under 50% off and 85% right in sign). RPBE met it. Trends between faces are barely tested. No measured case had a halogen, a precursor or a large ligand, or was on Mo or a silicide.", "A random 162 steps were searched again on PET-MAD alone, about three times as hard and from another seed. In rev-vdW-DF2 its top was over 0.1 eV lower (about 14% of a typical barrier) in 24, and that much higher in 11. Only 10 of the lower ones were converged saddles that lead to the products, and those were at most 0.5 eV lower.", "As a test of the program alone, VASP made r²SCAN+rVV10 single points on the same structures for 1099 steps of smaller fragments without spin. Its barriers differed from our DFT code's by a mean 0.004 eV (0.6% of their mean size), and by at most 0.03."], "outcome": "The top is a saddle that was converged on DFT's forces, with a negative curvature along its mode. DFT relaxations from its two sides gave the structures before and after it. Those could stop at 0.05 eV/Å, so either may be a shelf and no true minimum.", "top_above_the_reactants_eV": {"rev-vdW-DF2": 0.64, "r²SCAN+rVV10": 0.67, "optB88-vdW": 0.68, "RPBE": 0.55, "range": "0.13 eV, 20% of their mean size (0.04 eV without RPBE)"}, "reaction_energy_eV": {"rev-vdW-DF2": -0.55, "r²SCAN+rVV10": -0.64, "optB88-vdW": -0.55, "RPBE": -0.67, "range": "0.12 eV, 20% of their mean size (0.09 eV without RPBE)", "signs": "agree"}, "rates": {"about": "By transition-state theory, at kT/h over the highest in free energy of the top and the two sides, with no tunnelling, diffusion or count of equivalent paths. Where two fragments meet, a constant is per site, and is to be multiplied by both coverages. The adsorbate's atoms vibrate harmonically on a rigid slab, with imaginary modes and those under 50 cm⁻¹ raised to that, which understates the entropy of what is loosely bound.", "°C": [200, 300, 400], "forward": {"rev-vdW-DF2_zero_point_change_to_the_top_eV": -0.07, "rev-vdW-DF2_prefactor_over_the_top_at_300_°C_per_s": "1.4e+13", "log10_rate_constant_per_s": {"rev-vdW-DF2": [7.0, 8.1, 9.0], "r²SCAN+rVV10": [6.7, 7.9, 8.7], "optB88-vdW": [6.6, 7.8, 8.7], "RPBE": [8.0, 8.9, 9.6], "range": [1.4, 1.1, 0.9], "range_without_RPBE": [0.4, 0.3, 0.3]}}, "backward": {"rev-vdW-DF2_zero_point_change_to_the_top_eV": 0.01, "rev-vdW-DF2_prefactor_over_the_top_at_300_°C_per_s": "5.3e+12", "log10_rate_constant_per_s": {"rev-vdW-DF2": [-0.1, 2.2, 3.8], "r²SCAN+rVV10": [-1.4, 1.1, 2.8], "optB88-vdW": [-0.5, 1.8, 3.5], "RPBE": [-0.4, 1.9, 3.5], "range": [1.3, 1.1, 1.0], "range_without_RPBE": [1.3, 1.1, 1.0]}}}, "in_rev-vdW-DF2": {"apart": {"CHC(O)CHC*": "C to 3 Mo; C to 2 Mo (×2); C to 1 Mo; O to 2 Mo", "CH*": "C to 4 Mo", "CCHCO*": "C to 3 Mo (×2); C to 1 Mo; O to 2 Mo"}, "along_the_path": {"before": {"eV_against_the_top_on_the_structures_mesh": -0.53, "parting_C4–C5_Å": 1.49, "bonded": "C to 3 Mo (×2); C to 1 Mo; C to 2 Mo; O to 1 Mo"}, "top": {"eV_against_the_top_on_the_structures_mesh": 0.0, "parting_C4–C5_Å": 2.04, "bonded": "C to 3 Mo (×2); C to 1 Mo; C to 2 Mo; O to 2 Mo"}, "after": {"eV_against_the_top_on_the_structures_mesh": -0.33, "parting_C4–C5_Å": 2.65, "bonded": "C to 3 Mo (×3); C to 1 Mo; O to 1 Mo"}}, "at_the_top": {"bonds_to_the_slab_Å": {"C1–Mo(s)": [2.05, 2.17, 2.32], "C2–Mo(s)": [2.27], "C4–Mo(s)": [2.13, 2.24], "C5–Mo(s)": [2.12, 2.14, 2.2], "O7–Mo(s)": [2.23, 2.35]}, "own_bonds_Å": {"C1–C2": 1.44, "C2–H3": 1.1, "C2–C4": 1.43, "C5–H6": 1.1, "C4–O7": 1.33}, "bader_charge_e": -2.35, "bader_charges_e": {"C1": -0.82, "C2": -0.07, "H3": 0.07, "C4": 0.29, "C5": -0.82, "H6": 0.07, "O7": -1.07}, "work_function_eV": {"clean": 4.84, "with_it": 4.71}, "d_band_centre_of_the_bonded_atoms_when_clean_eV": -0.21, "largest_move_of_a_slab_atom_Å": 0.14, "wavenumbers_cm-1": "296i 197 238 263 301 372 382 422 480 520 564 602 634 774 827 960 1124 1227 1317 2991 3028", "structure_Å": "C1 0.00 0.00 1.39; C2 0.79 0.93 2.15; H3 1.50 0.66 2.94; C4 0.74 2.28 1.68; C5 -1.25 2.67 1.45; H6 -1.40 2.68 2.54; O7 1.50 3.35 1.92; Mo(s) -0.66 -1.47 0.12; Mo(s) -1.61 1.05 0.10; Mo(s) 1.25 1.00 -0.07; Mo(s) 0.21 3.65 0.13; Mo(s) -2.52 3.67 0.07; Mo(s) 2.97 3.55 0.11"}}, "run_times": ["a search for a fragment's poses with the learned potential PET-MAD (71 atoms): 155 s on 16 vCPUs (AMD EPYC).", "a search for a step's saddles with the learned potential PET-MAD (71 atoms): 272 s on 16 vCPUs (AMD EPYC).", "rev-vdW-DF2 search for a saddle and its ends in our DFT code, with the learned potential PET-MAD choosing the steps (71 atoms): 700 s on 16 vCPUs (AMD EPYC).", "rev-vdW-DF2 relaxation of a slab in our DFT code (64 atoms): 29 s on 16 vCPUs (AMD EPYC).", "rev-vdW-DF2 single point on a slab in our DFT code, with a search for lower electronic states, 3 runs (64 to 71 atoms): 19 to 728 s each on 16 vCPUs (AMD EPYC, Intel Xeon).", "r²SCAN+rVV10 single point on a slab in our DFT code, with a search for lower electronic states, 2 runs (64 to 71 atoms): 122 to 123 s each on 16 vCPUs (AMD EPYC).", "optB88-vdW single point on a slab in our DFT code, with a search for lower electronic states, 2 runs (64 to 71 atoms): 37 to 53 s each on 16 vCPUs (AMD EPYC).", "RPBE single point on a slab in our DFT code, with a search for lower electronic states, 2 runs (64 to 71 atoms): 32 to 55 s each on 16 vCPUs (AMD EPYC).", "searches for saddles and their ends with a learned potential, and not DFT (71 atoms): 5 s on one shared H100.", "rev-vdW-DF2 force constants of an adsorbate by finite differences in our DFT code, 2 runs (71 atoms): 305 to 421 s each on 16 vCPUs (AMD EPYC)."]}